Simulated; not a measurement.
{"formula": "Li2SnSe3·7H2O", "space_group": "P-1", "property": "Mössbauer parameters", "of": {"nucleus": "119Sn"}, "method": {"name": "r²SCAN+rVV10", "program": "dft", "known_error": "In our tests its isomer shifts missed 27 measured ones by 0.12 mm/s on average, and its splittings were typically a quarter off, and too large for tin(II)."}, "notes": ["The parameters are for atoms at rest. Velocities are for the γ ray of 23.87 keV. The splitting has the sign of eQVzz, for the excited level's tabulated quadrupole moment Q of −132 mb (Stone, IAEA, INDC(NDS)-0833, 2021).", "The isomer shift is against CaSnO₃ or SnO₂, from the density at the nucleus by a straight line that is fitted to the measured shifts of 27 sites. How well it ranks similar crystals hasn't been tested.", "Spin–orbit coupling is left out, which can move the gradients at and beside Sn. In our tests it moved some heavy elements' by next to nothing, and Bi's in Bi₂Se₃ by over half.", "The remaining notes are on the crystal's structure and ground state.", "In a crystal of molecules, the gap in r²SCAN+rVV10 was typically 35 to 45% narrower than by G₀W₀ in our tests."], "values": {"sites": {"Sn": {"isomer_shift_mm_per_s": 1.57, "quadrupole_splitting_mm_per_s": 1.15, "Vzz_1e21_V_per_m2": -12.9, "asymmetry": 0.7, "Vzz_axis": "at 24° to its shortest bond (to Se)"}}}, "structure": {"cell": {"a": 7.186, "b": 9.456, "c": 10.47, "alpha": 77.21, "beta": 70.81, "gamma": 74.39}, "sites": [["Li", "2i", 0.06, 0.2595, 0.1321], ["Li", "2i", 0.3041, 0.9213, 0.7807], ["Sn", "2i", 0.4022, 0.6222, 0.3768], ["O", "2i", 0.0756, 0.3254, 0.94], ["O", "2i", 0.1067, 0.4184, 0.2021], ["O", "2i", 0.1092, 0.1012, 0.7925], ["O", "2i", 0.2053, 0.7601, 0.7502], ["O", "2i", 0.2532, 0.0726, 0.1369], ["O", "2i", 0.3633, 0.8757, 0.9548], ["O", "2i", 0.4464, 0.0962, 0.3618], ["H", "2i", 0.0132, 0.5873, 0.0951], ["H", "2i", 0.018, 0.4437, 0.2907], ["H", "2i", 0.0413, 0.1425, 0.7216], ["H", "2i", 0.0918, 0.1818, 0.8426], ["H", "2i", 0.2074, 0.3545, 0.905], ["H", "2i", 0.2366, 0.4406, 0.1939], ["H", "2i", 0.2267, 0.0103, 0.2268], ["H", "2i", 0.2058, 0.777, 0.6536], ["H", "2i", 0.3015, 0.6662, 0.7652], ["H", "2i", 0.2991, 0.9446, 0.0227], ["H", "2i", 0.3897, 0.0899, 0.1171], ["H", "2i", 0.362, 0.0231, 0.4026], ["H", "2i", 0.388, 0.7773, 0.0087], ["H", "2i", 0.3903, 0.1752, 0.4179], ["Se", "2i", 0.1478, 0.8497, 0.438], ["Se", "2i", 0.2787, 0.3981, 0.5477], ["Se", "2i", 0.4918, 0.446, 0.8572]], "relaxed_in": "r²SCAN+rVV10", "starting_structure": "a measured one from the Crystallography Open Database"}, "ground_state": {"method": "r²SCAN+rVV10", "program": "dft", "energy_above_hull_meV_per_atom": 0, "magnetic_order": "none"}, "notes_on_the_results": {"notes": ["By Löwdin's projections, Sn's valence shell holds 1.26 s and 2.09 p electrons, of which the p orbital along the axis of Vzz holds 0.74 electrons, and the two across it 0.67 each on average. These counts move charge from anions to cations, so they compare only between sites with like neighbours, and to about 0.03 electron. In our tests an imbalance of under 0.2 electron followed the gradient poorly. In a few test crystals an s electron was worth about +3.6 mm/s of shift, and a p electron −0.4."]}, "run_times": {"this_property": ["r²SCAN+rVV10 single point with electric field gradients (54 atoms, 72 k-points): 29 s on 16 vCPUs (AMD EPYC).", "r²SCAN+rVV10 single point (54 atoms, 72 k-points): 42 s on 16 vCPUs (AMD EPYC).", "Together these used 19 vCPU-minutes."]}}